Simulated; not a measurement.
{"formula": "Y3Mg3PdCuAl", "space_group": "P-6", "property": "electric field gradients and quadrupole couplings", "method": {"name": "r²SCAN", "program": "our DFT code", "known_error": "In our tests on 74 crystals, 83 quadrupole couplings of various elements lay typically 10% from the measured ones, and within 25% four times in five, though small ones can be far off."}, "notes": ["The gradients are for atoms at rest. Vzz is the tensor's principal value of largest size. A coupling is the size of eQVzz/h, for the isotope's tabulated quadrupole moment Q (Stone, IAEA, INDC(NDS)-0833, 2021).", "The gradient at Pd is what is left of large parts that cancel. In our repeats of gradients over 0.3 × 10²¹ V/m² that passed our other checks, our DFT code's and VASP's sizes differed by over a quarter at 3 of 36 sites of Pd and 12 of 55 of Pt."], "caution": "Some of these results are doubtful; see the notes after them.", "values": {"sites": {"Y": {"Vzz_1e21_V_per_m2": 4.09, "asymmetry": 0.25}, "Mg": {"Vzz_1e21_V_per_m2": 0.18, "asymmetry": 0.53, "isotope": "25Mg", "quadrupole_coupling_size_MHz": 0.89, "highest_NQR_line_MHz": 0.254}, "Pd": {"Vzz_1e21_V_per_m2": 10.5, "asymmetry": 0.0, "isotope": "105Pd", "quadrupole_coupling_size_MHz": 167, "highest_NQR_line_MHz": 50.1}, "Cu": {"Vzz_1e21_V_per_m2": 1.53, "asymmetry": 0.0, "Vzz_axis": "along c", "isotope": "63Cu", "quadrupole_coupling_size_MHz": 8.12, "highest_NQR_line_MHz": 4.06}, "Al": {"Vzz_1e21_V_per_m2": 1.29, "asymmetry": 0.0, "isotope": "27Al", "quadrupole_coupling_size_MHz": 4.58, "highest_NQR_line_MHz": 1.37}}}, "structure": {"cell": {"a": 7.666, "c": 3.941}, "sites": [["Y", "3j", 0.3158, 0.0678, 0], ["Mg", "3k", 0.0893, 0.6604, 0.5], ["Pd", "1b", 0, 0, 0.5], ["Cu", "1c", "1/3", "2/3", 0], ["Al", "1f", "2/3", "1/3", 0.5]], "relaxed_in": "r²SCAN", "starting_structure": "a calculated one from the Open Quantum Materials Database"}, "ground_state": {"method": "r²SCAN", "program": "our DFT code", "energy_above_hull_meV_per_atom": 15, "magnetic_order": "none"}, "notes_on_the_results": {"notes": ["By Löwdin's projections, Cu's d orbitals hold 9.81 electrons, and dxy + dx²−y² − (dxz + dyz)/2 − dz² is −0.02, with z along the axis of Vzz. These counts move charge from anions to cations, so they compare only between sites with like neighbours, and to about 0.03 electron. A positive imbalance makes Vzz more positive, but uneven p orbitals, which aren't counted, often outweigh it.", "At Y, Mg, Pd and Al, a coarser mesh of k-points may change the gradient by up to a quarter, or by 0.04 × 10²¹ V/m² where it is small."]}, "run_times": {"this_property": ["Our DFT code, r²SCAN single point with electric field gradients, 2 runs (9 atoms): 18 s (1,200 k-points) and 31 s (2,541 k-points) on 16 vCPUs (AMD EPYC).", "Our DFT code, r²SCAN single point (9 atoms, 637 k-points): 37 s on 4 vCPUs (AMD EPYC).", "Together these used 16 vCPU-minutes."]}}